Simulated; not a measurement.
{"formula": "NiCr3S6", "space_group": "R-3", "property": "Bader charges", "method": {"name": "r²SCAN, with Bader's analysis of the density", "program": "our DFT code", "known_error": "In our tests on over 100 crystals, our DFT code's and VASP's mean charges of an element differed by 0.01 e in the median, and by about 0.3 e at most, in perchlorates, where our DFT code's match a calculation with all the electrons."}, "notes": ["A Bader charge is not an oxidation state: in a salt it's usually smaller, and in an alloy it also counts how the atoms share the space.", "Our own script averages the atoms' charges, and gives any maximum of the density on a bond between two like atoms of a non-metal or metalloid to those atoms.", "Electrons between the atoms, as in an electride, count as an atom's unless the density has a maximum there.", "The remaining notes are on the crystal's structure and ground state.", "Without a U, r²SCAN can turn an insulating sulfide or selenide with moments into a metal, as r²SCAN did GaV₄S₈ in our tests, though most such metals had no gap in HSE06 either.", "r²SCAN can give a metal moments that are too large, or that the real one lacks, and can choose the wrong order."], "caution": "The crystal's structure or ground state is in some doubt; see the notes after the results.", "values": {"mean_charges_e": {"Ni": 0.84, "Cr": 1.4, "S": -0.84}, "mean_basin_volumes_Å3": {"Ni": 10.1, "Cr": 9.3, "S": 21.7}}, "structure": {"cell": {"a": 5.954, "c": 16.455}, "sites": [["Ni", "3a", 0, 0, 0], ["Cr", "3b", 0, 0, 0.5], ["Cr", "6c", 0, 0, 0.1757], ["S", "18f", 0.006, 0.3461, 0.7534]], "relaxed_in": "r²SCAN", "starting_structure": "a calculated one from the Alexandria database"}, "ground_state": {"method": "r²SCAN", "program": "our DFT code", "energy_above_hull_meV_per_atom": 50, "magnetic_order": "ferrimagnetic"}, "notes_on_the_results": {"notes": ["The remaining notes are on the crystal's structure and ground state.", "The Ni ions lie on a symmetry axis and, by a rough count from the net moment, may have their d level partly filled, and no run started from a Jahn–Teller distortion that alternates from ion to ion. So r²SCAN could have missed a gap that needs such a distortion, or an order of the orbitals or charges."]}, "run_times": {"this_property": ["Our DFT code, r²SCAN single point with Bader charges (10 atoms, 648 k-points, spin-polarised): 34 s on 16 vCPUs (Intel Xeon)."]}}